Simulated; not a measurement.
{"formula": "CaGa2Cl8", "space_group": "C2/m", "property": "relaxed structure and formation energy", "method": {"name": "r²SCAN+rVV10", "program": "dft", "known_error": "On crystals of molecules or chains in our tests, it missed measured formation enthalpies by 0.07 eV per atom and volumes by 3% on average. Its competing phases and elements may have used any of our builds. Put on one zero, their energies agreed within 0.13 meV per atom in nine of ten, but about one magnetic run in fifty ended in another state."}, "notes": ["A learned potential took the relaxation's first steps, and DFT finished it. No distortion of lower symmetry was looked for, except any that an order of spins or orbitals brings, so the crystal may be unstable against one.", "The hull is built from a list of measured and predicted phases of these elements, in the same method. Most of those were relaxed by a learned potential and then loosely by DFT, which in a few left the potential's cell as it was.", "A label such as Cl1 counts that element's sites, in the structure's order.", "The formation energy is relative to fcc Ca, α-Ga and Cl₂ molecules.", "The gap of a halide in r²SCAN+rVV10 is typically 25 to 35% too narrow, by our tests."], "structure": {"cell": {"a": 12.706, "b": 7.704, "c": 6.299, "beta": 98.7}, "sites": [["Ca", "2a", 0, 0, 0], ["Ga", "4i", 0.1939, 0, 0.6504], ["Cl", "4i", 0.1796, 0, 0.2967], ["Cl", "4i", 0.3601, 0, 0.7723], ["Cl", "8j", 0.1039, 0.2212, 0.7554]], "relaxed_in": "r²SCAN+rVV10", "before_relaxation": {"source": "a calculated one from the Open Quantum Materials Database", "space_group": "C2/m", "cell": {"a": 12.505, "b": 8.939, "c": 6.279, "beta": 98.53}, "sites": [["Ca", "2a", 0, 0, 0], ["Ga", "4i", 0.201, 0, 0.6574], ["Cl", "4i", 0.1857, 0, 0.2999], ["Cl", "4i", 0.3691, 0, 0.7859], ["Cl", "8j", 0.1086, 0.1928, 0.7633]]}}, "values": {"formation_energy_eV_per_atom": -1.773, "energy_above_hull_meV_per_atom": 20, "cohesive_energy_eV_per_atom": 3.48, "band_gap_eV": 4.7, "gap_is_direct": true, "least_direct_gap_eV": 4.7, "density_g_per_cm3": 2.52, "volume_Å3_per_atom": 27.7, "magnetic_order": "none", "dimensions_of_bonding": 1, "is_polar": false, "nearest_neighbours_Å": {"Ga–Cl": 2.13, "Ca–Cl": 2.72}, "neighbours": {"Ca": "6 Cl (2 at 2.72 and 4 at 2.76 Å) [CaCl₆ octahedron, angles 76 to 104°]", "Ga": "4 Cl (1 at 2.13 and 3 at 2.21 Å) [GaCl₄ tetrahedron, angles 101 to 115°]", "Cl1": "1 Ga at 2.21 Å and 1 Ca at 2.72 Å", "Cl2": "1 Ga at 2.13 Å", "Cl3": "1 Ga at 2.21 Å and 1 Ca at 2.76 Å"}, "shortest_distances_of_other_pairs_Å": {"Ca–Ga": 3.54}, "lowest_mixture_of_other_formulas": [{"formula": "GaCl3", "space_group": "P2_1/c", "share_of_atoms": 0.727, "formation_energy_eV_per_atom": -1.366, "structure_is_by_analogy": true}, {"formula": "CaCl2", "space_group": "Pbca", "share_of_atoms": 0.273, "formation_energy_eV_per_atom": -2.808, "structure_is_by_analogy": true}], "energy_above_that_mixture_meV_per_atom": -14}, "notes_on_the_results": {"notes": ["Through its 6 Cl, Ca shares edges with 2 Ga, and corners with 2 Ga. Through its 4 Cl, Ga shares an edge with 1 Ca, and a corner with 1 Ca.", "The strongest bonds, judged by their lengths, form chains, and the shortest contact between those is Cl–Cl at 3.54 Å.", "The crystal lies 20 meV per atom above another structure of this formula, one built by analogy with a form of EuAl₂Cl₈, in space group P2/c. That structure has a formation energy of −1.793 eV per atom and 26.1 Å³ per atom, and is listed with 22 atoms in its primitive cell. On its own mesh of k-points, that structure's gap is 4.7 eV in r²SCAN+rVV10.", "The GaCl₃ in the mixture lies 5 meV per atom below a measured form, which is in space group C2/m (COD 8103997).", "The CaCl₂ in the mixture lies 10 meV per atom below a measured form, which is in space group Pnnm (COD 1011280).", "No moments survive from a start with parallel spins.", "The band gap is direct, at Γ. The valence bands are as high at a point near k = (0.19, 0, 0.15), to within 0.01 eV. Here k is in the reciprocal axes of the conventional cell."]}, "run_times": {"relaxation_and_ground_state": ["The learned potential PET-MAD, first guess at the structure, which DFT may not use (11 atoms): 14 s on 4 vCPUs (AMD EPYC).", "r²SCAN+rVV10 single point (11 atoms, 30 k-points, spin-polarised): 16 s on 4 vCPUs (Intel Xeon).", "r²SCAN+rVV10 relaxation, 3 runs (11 atoms): from 3 s (30 k-points, 2 steps) to 7 s (30 k-points, 8 steps) on 16 vCPUs (AMD EPYC), summing to 15 s.", "r²SCAN+rVV10 single point with band energies (11 atoms, 30 k-points, bands at 77 k-points): 8 s on 16 vCPUs (Intel Xeon).", "r²SCAN+rVV10 single point with band energies, 2 runs (11 atoms, 30 k-points): 11 s (bands at 15 k-points) and 22 s (bands at 30 k-points) on 4 vCPUs (Intel Xeon).", "Together these used 10 vCPU-minutes."]}}